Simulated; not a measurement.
{"formula": "CdIBr2", "space_group": "P-1", "property": "band gap", "method": {"name": "HSE06, without phonons or spin–orbit coupling, but for the values that name the coupling", "program": "dft", "known_error": "In our tests on 31 oxides and halides of Zn, Cd, Ga, In, Ge, Sn or Sb, HSE06's gap was nearly always narrower than the measured one, by 0.55 eV on average."}, "notes": ["The change that spin–orbit coupling makes to the gap is from HSE06 made self-consistent with it.", "Coordinates of k are in the reciprocal axes of the conventional cell."], "structure": {"cell": {"a": 4.072, "b": 6.729, "c": 10.227, "alpha": 97.69, "beta": 95.62, "gamma": 90.03}, "sites": [["Cd", "2i", 0.2484, 0.2499, 0.001], ["I", "2i", 0.1089, 0.8159, 0.515], ["Br", "2i", 0.214, 0.5513, 0.8433], ["Br", "2i", 0.2899, 0.9451, 0.1545]], "relaxed_in": "r²SCAN+rVV10", "starting_structure": "a calculated one from the Alexandria database"}, "values": {"band_gap_eV": 1.81, "gap_type": "indirect, but nearly direct", "valence_top_at": "zone-boundary point k = (0, 0.5, −0.5)", "conduction_bottom_at": "zone-boundary point k = (0, 0.5, 0)", "least_direct_gap_eV": 1.84, "least_direct_gap_at": "zone-boundary point k = (0, 0.5, 0)", "band_gap_with_spin_orbit_eV": 1.7, "gap_type_with_spin_orbit": "direct, or nearly so", "least_direct_gap_with_spin_orbit_eV": 1.7}, "ground_state": {"method": "r²SCAN+rVV10", "program": "dft", "energy_above_hull_meV_per_atom": 60, "band_gap_eV": 1.05, "band_gap_with_spin_orbit_eV": 0.96, "magnetic_order": "none"}, "run_times": {"this_property": ["HSE06 single point (8 atoms, 64 k-points): 25 s on 32 vCPUs (Intel Xeon).", "HSE06 single point with band energies (8 atoms, 16 k-points, bands at 1 k-point): 11 s on 16 vCPUs (Intel Xeon).", "HSE06+SOC single point with band energies (8 atoms, 16 k-points, bands at 1 k-point): 58 s on 16 vCPUs (Intel Xeon).", "Together these used 32 vCPU-minutes."]}}